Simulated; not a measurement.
{"formula": "Ba2Cu(BO3)2", "space_group": "C2/m", "property": "orbital make-up of the electronic states", "method": {"name": "r²SCAN+U (U = 3 eV on Cu), with Löwdin's projections of the states", "program": "our DFT code", "known_error": "In our tests on eleven compounds of Cr to Ni, VASP's U, which acts on other orbitals than our DFT code's, gave the d states 1 to 9 points more of the valence edge, in one made the lowest empty state another band's, and moved the d states' centre up by up to 0.4 eV and the anion's p down by up to 0.6 in the five where those were compared, while another choice of orbitals often changes a share by 10 to 60% of itself."}, "notes": ["Our DFT code projects the states on free atoms' orbitals, made orthogonal by Löwdin's method, and our own script averages over energy, so counts and shares are approximate.", "A shell's centre is the mean energy of the middle 80% of its filled states, over all its element's atoms, and its marks are the means around their 10% and 90% points. Its count includes its share of the bonds, so a formally empty shell has one too.", "What a shell has below the lowest energy that is counted, as in the 2s bands of N, O and F, is left out, so its count can be short.", "Energies are from the valence-band top, and states are counted down to −12 eV, or −17 for Ba 5p. A shell may have gaps between its marks, so its centre is a mean and needn't be a level. Weight in a distant band can pull a mark far out, and the centre too.", "The U lowers the filled states of the shell that it acts on and raises the empty ones, so these figures depend on its size.", "The shares of the highest filled and the lowest empty state are means over any states that are degenerate with them. Those within 0.3 eV can differ, since a flatter band nearby can outweigh that state.", "The rest of the states lies in shells that aren't named, such as most elements' outer s, or in no orbital, as between the atoms. Most metals' empty p shells aren't projected on, so their neighbours' counts and shares take in part of that weight.", "The empty d shell of Ba is projected on for the shares, and not for the counts.", "The d shell of Ba is wide enough to take in part of the neighbours' states, so its weight in the filled states can be too high.", "These states are calculated without spin–orbit coupling, which would split Ba 5p.", "The remaining notes are on the crystal's structure and ground state.", "In our tests on ten oxides and oxychlorides of divalent Cu, the gap in r²SCAN with a U missed measured ones by 0.4 eV on average, and was from 1.0 too narrow to 0.4 too wide.", "r²SCAN+U can choose the wrong magnetic order, or give one to a crystal that really has none."], "caution": "The crystal's structure or ground state is in some doubt; see the notes after the results.", "values": {"filled_shells": {"Ba 5p": {"electrons_per_atom": 5.9, "centre_eV": -10.72, "lower_mark_eV": -11.0, "upper_mark_eV": -9.5}, "Cu 3d": {"electrons_per_atom": 9.2, "centre_eV": -3.65, "lower_mark_eV": -5.7, "upper_mark_eV": -1.9}, "B 2p": {"electrons_per_atom": 1.0, "centre_eV": -4.31, "lower_mark_eV": -6.1, "upper_mark_eV": -2.7}, "O 2p": {"electrons_per_atom": 5.1, "centre_eV": -2.72, "lower_mark_eV": -5.8, "upper_mark_eV": -0.7}}, "shares_within_0.3_eV_of_the_valence_band_top_percent": {"O 2p": 82, "Cu 3d": 12, "Ba 5d": 2, "B 2p": 1, "the rest": 3}, "shares_within_0.3_eV_of_the_conduction_band_bottom_percent": {"Cu 3d": 61, "O 2p": 30, "B 2p": 2, "Ba 5d": 1, "the rest": 5}, "shares_of_the_highest_filled_state_percent": {"O 2p": 92, "Cu 3d": 5, "Ba 5d": 1, "the rest": 3}, "shares_of_the_lowest_empty_state_percent": {"Cu 3d": 62, "O 2p": 28, "B 2p": 2, "Ba 5d": 2, "the rest": 6}}, "structure": {"cell": {"a": 10.635, "b": 5.054, "c": 6.175, "beta": 115.51}, "sites": [["Ba", "4i", 0.1949, 0, 0.6949], ["Cu", "2a", 0, 0, 0], ["B", "4i", 0.4796, 0, 0.2232], ["O", "4i", 0.3419, 0, 0.1706], ["O", "8j", 0.0543, 0.2646, 0.2551]], "relaxed_in": "r²SCAN+U (U = 3 eV on Cu)", "starting_structure": "a calculated one from the Alexandria database"}, "ground_state": {"method": "r²SCAN+U", "program": "our DFT code", "energy_above_hull_meV_per_atom": 7, "magnetic_order": "antiferromagnetic"}, "notes_on_the_results": {"notes": ["The highest energy at which Ba 5p holds most of the states is −10.36 eV, and the next band begins 3.15 eV above that.", "The remaining notes are on the crystal's structure and ground state.", "The crystal lies 7 meV per atom above another structure of this formula, one from the Materials Project in space group Pnma.", "The electrons with a U may settle in several states, and this is the lowest that a search found in this cell."]}, "run_times": {"this_property": ["Our DFT code, r²SCAN+U single point with density of states, 2 runs (22 atoms, 80 k-points, 630-point k-mesh for the density of states, spin-polarised): 2.6 min each on 16 vCPUs (AMD EPYC).", "Of these, the runs added for the analysis of the shells (methods run: r²SCAN+U) used 42 vCPU-minutes.", "Of these, the runs added for the analysis of the band edges (methods run: r²SCAN+U) used 41 vCPU-minutes.", "A calculation may also rest on runs that weren't added for it."]}}